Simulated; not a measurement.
{"formula": "Sr2Ag16In", "space_group": "R3m", "property": "orbital make-up of the electronic states", "method": {"name": "r²SCAN, with Löwdin's projections of the states", "program": "our DFT code", "known_error": "In our tests on 61 crystals, our DFT code and VASP agreed within 0.05 eV on a centre and 1 point on a share nine times in ten, but another choice of orbitals often changes a share by 10 to 60% of itself, and typically moves a centre by 0.1 eV, or by 0.3 for an early metal's d and 0.7 for a metal's p."}, "notes": ["Our DFT code projects the states on free atoms' orbitals, made orthogonal by Löwdin's method, and our own script averages over energy, so counts and shares are approximate.", "A shell's centre is the mean energy of the middle 80% of its filled states, over all its element's atoms, and its marks are the means around their 10% and 90% points. Its count includes its share of the bonds, so a formally empty shell has one too.", "Energies are from the Fermi level, and states are counted down to −12 eV, or −17 for In 5s and In 5p. A shell may have gaps between its marks, so its centre is a mean and needn't be a level. Weight in a distant band can pull a mark far out, and the centre too.", "Densities of states are of both spins, and are converged to about 5%, except beside narrow peaks and in dips. Those at the Fermi level are averaged over about 0.1 eV, so beside a steep edge they take in its tail.", "The empty d shell of Sr is projected on for the shares, and not for the counts.", "The d shell of Sr is wide enough to take in part of the neighbours' states, so its weight at the Fermi level can be too high.", "These states are calculated without spin–orbit coupling, which would split In 5p."], "caution": "Some of these results are doubtful; see the notes after them.", "structure": {"cell": {"a": 9.702, "c": 14.181}, "sites": [["Sr", "3a", 0, 0, 0], ["Sr", "3a", 0, 0, 0.311], ["Ag", "3a", 0, 0, 0.5532], ["Ag", "9b", 0.1656, 0.8344, 0.4846], ["Ag", "9b", 0.1669, 0.8331, 0.1386], ["Ag", "9b", 0.1682, 0.8318, 0.8315], ["Ag", "18c", -0.0001, 0.3014, 0.6508], ["In", "3a", 0, 0, 0.7494]], "relaxed_in": "r²SCAN", "starting_structure": "a calculated one from the Alexandria database"}, "values": {"filled_shells": {"Ag 4d": {"electrons_per_atom": 9.9, "centre_eV": -4.86, "lower_mark_eV": -6.1, "upper_mark_eV": -3.7}, "In 5s": {"electrons_per_atom": 1.6, "centre_eV": -5.4, "lower_mark_eV": -7.8, "upper_mark_eV": -1.2}, "In 5p": {"electrons_per_atom": 2.5, "centre_eV": -3.13, "lower_mark_eV": -6.1, "upper_mark_eV": -0.3}}, "states_at_the_fermi_level_per_eV_per_atom": 0.35, "mean_states_per_eV_per_atom_in_ranges_from_the_fermi_level": {"−1.5 to 0 eV": 0.28, "−0.3 to 0 eV": 0.31, "0 to 0.3 eV": 0.33, "0 to 1.5 eV": 0.38}, "shares_at_the_fermi_level_percent": {"Sr 4d": 15, "In 5p": 12, "Ag 4d": 11, "In 5s": 2, "the rest": 60}, "states_at_the_fermi_level_per_eV_per_atom_of_its_element": {"Sr 4d": 0.5, "Ag 4d": 0.046, "In 5s": 0.11, "In 5p": 0.83}}, "ground_state": {"method": "r²SCAN", "program": "our DFT code", "energy_above_hull_meV_per_atom": 18, "magnetic_order": "none"}, "notes_on_the_results": {"notes": ["Within 1.5 eV of the Fermi level the density of states, per eV and atom and averaged over about 0.1 eV, is highest (0.43) at +1.15 eV. Within 1.5 eV of the Fermi level it is lowest (0.22) at the lower end of that range.", "The rest of the states lies in shells that aren't named, such as most elements' outer s, or in no orbital, as between the atoms. At the Fermi level it is so large that the named shells are a poor description. Most metals' empty p shells aren't projected on, so their neighbours' counts and shares take in part of that weight."]}, "run_times": {"this_property": ["Our DFT code, r²SCAN single point with density of states, 2 runs (19 atoms, 5×5×5 k-mesh, 9×9×9 k-mesh for the density of states): 93 s to 2.0 min each on 16 vCPUs (Intel Xeon).", "Of these, the runs added for the analysis of the shells (methods run: r²SCAN) used 25 vCPU-minutes.", "Of these, the runs added for the analysis of the Fermi level (methods run: r²SCAN) used 33 vCPU-minutes.", "A calculation may also rest on runs that weren't added for it."]}}